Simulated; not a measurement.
{"formula": "PbPtF6", "space_group": "R-3m", "property": "Seebeck coefficient against doping and temperature", "of": {"carriers": "electrons"}, "method": {"name": "Boltzmann equation at a constant relaxation time, on HSE06's bands with spin–orbit coupling, as our own script fitted them to its levels and r²SCAN's", "program": "The DFT code and BoltzTraP2 26.3.1", "known_error": "In our only tests with gaps over 1 eV in r²SCAN, on three oxides and TiCoSb, whose gaps reach 2.2 eV, it fell short of all 14 measured coefficients, typically by a third."}, "notes": ["BoltzTraP2 interpolated the bands from 140 k-points that symmetry leaves distinct, and misses further points near the edges by about 1 meV.", "Each mass is that of one parabolic band with as many electrons and the same conductivity or Seebeck coefficient.", "The values without an axis are for grains of all orientations side by side.", "While one sign of carrier conducts, the coefficient depends on how the relaxation time changes with energy, and not on its length. The second set of values has scattering in proportion to the density of states, which in doped crystals missed measurements by more, nearly always falling short, and sometimes had the wrong sign.", "Doping only moves the Fermi level in the static crystal's bands, which is crude at 10²¹ per cm³. Phonon drag and polarons are left out, and whether the crystal can be so doped or so heated isn't calculated.", "The remaining notes are on the crystal's structure and ground state.", "A real form can lie above another if it is made at high pressure or temperature. DFT can also misrank two forms, as r²SCAN puts rutile above anatase, and hcp Co above bcc.", "In our tests on compounds of Rh, Ir, Pd, Pt or Au with oxygen or a halogen, the gap in r²SCAN was typically 30 to 50% narrower than HSE06's, which may itself be too wide.", "With spin–orbit coupling a gap in r²SCAN is usually too narrow, so it needn't be nearer the real one than the gap without."], "caution": "The crystal's structure or ground state is in some doubt; see the notes after the results.", "structure": {"cell": {"a": 7.294, "c": 7.094}, "sites": [["Pb", "3a", 0, 0, 0], ["Pt", "3b", 0, 0, 0.5], ["F", "18h", 0.1184, 0.8816, 0.6743]], "relaxed_in": "r²SCAN", "starting_structure": "a calculated one from the Materials Project"}, "values": {"net_doping_per_cm3": [1e+18, 1e+19, 1e+20, 1e+21], "seebeck_coefficient_microvolt_per_K": {"300 K": [-440, -247, -93, -39], "600 K": [-541, -345, -169, -77], "900 K": [-614, -417, -232, -114]}, "seebeck_coefficient_with_scattering_by_density_of_states_microvolt_per_K": {"300 K": [-382, -193, -49, -1], "600 K": [-473, -278, -102, -11], "900 K": [-530, -333, -147, -25]}, "seebeck_coefficient_by_axis_microvolt_per_K": {"a": {"300 K": [-438, -245, -91, -38], "600 K": [-538, -342, -166, -76], "900 K": [-610, -413, -229, -112]}, "c": {"300 K": [-443, -251, -97, -40], "600 K": [-548, -352, -175, -79], "900 K": [-621, -424, -240, -117]}}, "conductivity_over_relaxation_time_1e18_per_ohm_m_s": {"300 K": [0.04, 0.39, 3.5, 24], "600 K": [0.035, 0.35, 3.2, 24], "900 K": [0.031, 0.31, 2.9, 23]}, "conductivity_over_relaxation_time_by_axis_1e18_per_ohm_m_s": {"a": {"300 K": [0.041, 0.4, 3.5, 23], "600 K": [0.036, 0.35, 3.2, 23], "900 K": [0.031, 0.31, 2.9, 22]}, "c": {"300 K": [0.037, 0.37, 3.4, 26], "600 K": [0.034, 0.34, 3.2, 26], "900 K": [0.031, 0.31, 3.0, 25]}}, "fermi_level_above_the_conduction_band_bottom_eV": {"300 K": [-0.07, 0.0, 0.1, 0.37], "600 K": [-0.19, -0.07, 0.08, 0.35], "900 K": [-0.35, -0.17, 0.03, 0.33]}, "conductivity_mass_in_electron_masses": {"300 K": [0.71, 0.72, 0.8, 1.2], "600 K": [0.8, 0.81, 0.87, 1.2], "900 K": [0.91, 0.91, 0.96, 1.2]}, "seebeck_mass_in_electron_masses": {"300 K": [0.66, 0.66, 0.71, 1.3], "600 K": [0.72, 0.73, 0.78, 1.3], "900 K": [0.85, 0.85, 0.91, 1.4]}, "highest_power_factor_over_relaxation_time_1e10_W_per_m_K2_s": {"300 K": 3.6, "600 K": 14, "900 K": 30}, "doping_at_that_power_factor_per_cm3": {"300 K": 1e+21, "600 K": 1e+21, "900 K": 1e+21}, "seebeck_coefficient_at_that_power_factor_microvolt_per_K": {"300 K": -39, "600 K": -77, "900 K": -114}, "with_a_coefficient_of_at_least_100_microvolt_per_K": {"highest_power_factor_over_relaxation_time_1e10_W_per_m_K2_s": {"300 K": 3.2, "600 K": 11}, "doping_at_that_power_factor_per_cm3": {"300 K": 5e+19, "600 K": 4e+20}, "seebeck_coefficient_at_that_power_factor_microvolt_per_K": {"300 K": -130, "600 K": -101}}, "gap_of_these_bands_eV": 3.6}, "ground_state": {"method": "r²SCAN", "program": "dft", "energy_above_hull_meV_per_atom": 9, "magnetic_order": "none"}, "notes_on_the_results": {"notes": ["The bands are r²SCAN's, corrected by a fit to HSE06's own levels at 51 k-points. Near the edges the fit misses a point that is left out of it by about 1 meV, on average.", "The bands have a gap of 3.60 eV, against a gap of 2.12 eV in r²SCAN with spin–orbit coupling.", "Within 0.3 eV of their bottom, the conduction bands have minima at the zone-boundary point k = (0, 1, 0.5) (one valley). Here k is in the reciprocal axes of the conventional cell. Valleys with a barrier of under 15 meV between them count as one.", "The highest power factor is sought among the dopings of 10¹⁷ to 10²¹ per cm³ that give the coefficient the carriers' own sign, and leave the Fermi level within 0.5 eV of the gap. At 300, 600 and 900 K it is still rising at one of those limits. At 300 and 600 K its coefficient is under 100 μV/K in size, so the carriers' own conduction of heat would leave a poor thermoelectric.", "The remaining notes are on the crystal's structure and ground state.", "The crystal lies 9 meV per atom above another structure of this formula, one from our own calculations in space group R-3."]}, "run_times": {"this_property": ["r²SCAN+SOC single point with band energies, 2 runs (8 atoms, 100 k-points): 9 s (bands at 47 k-points) and 12 s (bands at 130 k-points) on 16 vCPUs (AMD EPYC).", "r²SCAN+SOC single point with band energies, 3 runs (8 atoms, 100 k-points): from 19 s (bands at 3 k-points) to 27 s (bands at 12 k-points) on 4 vCPUs (Intel Xeon), summing to 70 s.", "Gaussian-process model of a hybrid's correction to the bands, 3 runs: 1 to 2 s each on 4 vCPUs (AMD EPYC), summing to 4 s.", "HSE06+SOC single point with band energies, 2 runs (8 atoms, 54 k-points, light settings): 59 s (bands at 22 k-points) and 60 s (bands at 17 k-points) on 16 vCPUs (AMD EPYC).", "BoltzTraP2, band interpolation and Boltzmann transport (8 atoms, 5 bands, 140 irreducible k-points): 6 s on 4 vCPUs (AMD EPYC).", "BoltzTraP2, band interpolation and search for valleys (8 atoms, 5 bands, 140 irreducible k-points): 3 s on 4 vCPUs (AMD EPYC).", "Together these used 43 vCPU-minutes."]}}